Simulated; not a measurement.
{"formula": "Ti2Se9", "space_group": "P-1", "property": "electric field gradients and quadrupole couplings", "method": {"name": "r²SCAN+rVV10", "program": "dft", "known_error": "In our tests on 74 crystals, 83 quadrupole couplings of various elements lay typically 10% from the measured ones, and within 25% four times in five, though small ones can be far off."}, "notes": ["The gradients are for atoms at rest. Vzz is the tensor's principal value of largest size. A coupling is the size of eQVzz/h, for the isotope's tabulated quadrupole moment Q (Stone, IAEA, INDC(NDS)-0833, 2021). A site's number counts its element's sites in the structure's order."], "caution": "Some of these results are doubtful; see the notes after them.", "values": {"sites": {"Ti1": {"Vzz_1e21_V_per_m2": -2.87, "asymmetry": 0.51, "Vzz_axis": "at 25° to its shortest bond (to Se)", "isotope": "49Ti", "quadrupole_coupling_size_MHz": 17.1, "highest_NQR_line_MHz": 3.57}, "Ti2": {"Vzz_1e21_V_per_m2": -3.14, "asymmetry": 0.47, "Vzz_axis": "at 29° to its shortest bond (to Se)", "isotope": "49Ti", "quadrupole_coupling_size_MHz": 18.8, "highest_NQR_line_MHz": 3.93}, "Se1": {"Vzz_1e21_V_per_m2": 37.8, "asymmetry": 0.79}, "Se2": {"Vzz_1e21_V_per_m2": 42.7, "asymmetry": 0.03}, "Se3": {"Vzz_1e21_V_per_m2": 46.8, "asymmetry": 0.01}, "Se4": {"Vzz_1e21_V_per_m2": 46.4, "asymmetry": 0.07}, "Se5": {"Vzz_1e21_V_per_m2": 54.5, "asymmetry": 0.09}, "Se6": {"Vzz_1e21_V_per_m2": 47.0, "asymmetry": 0.07}, "Se7": {"Vzz_1e21_V_per_m2": 48.4, "asymmetry": 0.04}, "Se8": {"Vzz_1e21_V_per_m2": 41.1, "asymmetry": 0.04}, "Se9": {"Vzz_1e21_V_per_m2": 36.6, "asymmetry": 0.81}}}, "structure": {"cell": {"a": 8.189, "b": 8.294, "c": 8.43, "alpha": 97.52, "beta": 95.21, "gamma": 91.06}, "sites": [["Ti", "2i", 0.0893, 0.1491, 0.1152], ["Ti", "2i", 0.4052, 0.3899, 0.3499], ["Se", "2i", 0.052, 0.5897, 0.7731], ["Se", "2i", 0.0812, 0.8414, 0.1611], ["Se", "2i", 0.1125, 0.281, 0.4156], ["Se", "2i", 0.1638, 0.0224, 0.8252], ["Se", "2i", 0.2258, 0.4277, 0.0881], ["Se", "2i", 0.3116, 0.6641, 0.508], ["Se", "2i", 0.4079, 0.0942, 0.1949], ["Se", "2i", 0.468, 0.3154, 0.6459], ["Se", "2i", 0.4758, 0.6923, 0.9214]], "relaxed_in": "r²SCAN+rVV10", "starting_structure": "a guess, made by putting other elements into another crystal's structure, and relaxing or resizing it with learned potentials"}, "ground_state": {"method": "r²SCAN+rVV10", "program": "dft", "energy_above_hull_meV_per_atom": 26, "magnetic_order": "none"}, "notes_on_the_results": {"notes": ["Where the asymmetry is near 1, Vzz's sign and axis say little.", "The remaining notes are on the crystal's structure and ground state.", "At its size, the gap in r²SCAN+rVV10 is typically 20 to 40% too narrow, by our tests, and can be under half the real one."]}, "run_times": {"this_property": ["r²SCAN+rVV10 single point with electric field gradients (22 atoms, 90 k-points): 38 s on 16 vCPUs (AMD EPYC)."]}}